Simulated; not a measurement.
{"formula": "La2Ir5AlB2", "space_group": "P4/mbm", "property": "electric field gradients and quadrupole couplings", "method": {"name": "r²SCAN", "program": "dft", "known_error": "These runs use's own PAW data, which differ from the ground state's."}, "notes": ["The gradients are for atoms at rest. Vzz is the tensor's principal value of largest size. A coupling is the size of eQVzz/h, for the isotope's tabulated quadrupole moment Q (Stone, IAEA, INDC(NDS)-0833, 2021). A site's number counts its element's sites in the structure's order.", "Spin–orbit coupling is left out, which can move the gradients at and beside Ir. In our tests it moved some heavy elements' by next to nothing, and Bi's in Bi₂Se₃ by over half."], "caution": "Some of these results are doubtful; see the notes after them.", "structure": {"cell": {"a": 9.889, "c": 3.146}, "sites": [["La", "4g", 0.1791, 0.6791, 0], ["Ir", "2c", 0, 0.5, 0.5], ["Ir", "8j", 0.067, 0.2244, 0.5], ["Al", "2a", 0, 0, 0], ["B", "4g", 0.3809, 0.8809, 0]], "relaxed_in": "r²SCAN", "starting_structure": "a guess, made by putting other elements into a known structure and scaling its cell"}, "values": {"sites": {"La": {"Vzz_1e21_V_per_m2": 31.1, "asymmetry": 0.2, "isotope": "139La", "quadrupole_coupling_size_MHz": 155, "highest_NQR_line_MHz": 33.0}, "Ir1": {"Vzz_1e21_V_per_m2": -15.0, "asymmetry": 0.71, "Vzz_axis": "at right angles to c", "isotope": "191Ir", "quadrupole_coupling_size_MHz": 297, "highest_NQR_line_MHz": 160}, "Ir2": {"Vzz_1e21_V_per_m2": 15.1, "asymmetry": 0.33, "Vzz_axis": "at right angles to c", "isotope": "191Ir", "quadrupole_coupling_size_MHz": 299, "highest_NQR_line_MHz": 152}, "Al": {"Vzz_1e21_V_per_m2": 1.85, "asymmetry": 0.0, "isotope": "27Al", "quadrupole_coupling_size_MHz": 6.56, "highest_NQR_line_MHz": 1.97}, "B": {"Vzz_1e21_V_per_m2": 0.17, "asymmetry": 0.4, "isotope": "11B", "quadrupole_coupling_size_MHz": 0.17, "highest_NQR_line_MHz": 0.087}}}, "ground_state": {"method": "r²SCAN", "program": "dft", "energy_above_hull_meV_per_atom": 236, "magnetic_order": "none"}, "notes_on_the_results": {"notes": ["By Löwdin's projections in the DFT code, Ir1's d orbitals hold 7.85 electrons, and dxy + dx²−y² − (dxz + dyz)/2 − dz² is +0.20, with z along the axis of Vzz; Ir2's d orbitals hold 7.96 electrons, and dxy + dx²−y² − (dxz + dyz)/2 − dz² is −0.17, with z along the axis of Vzz. These counts move charge from anions to cations, so they compare only between sites with like neighbours, and to about 0.03 electron. A positive imbalance makes Vzz more positive, but uneven p orbitals, which aren't counted, often outweigh it.", "The gradient at Ir1 and Ir2 is less sure than the known error says.", "At La, Al and B, a coarser mesh of k-points may change the gradient by up to a quarter, or by 0.04 × 10²¹ V/m² where it is small."]}, "run_times": {"this_property": ["r²SCAN single point with electric field gradients (20 atoms, 600 k-points): 4.2 min on 4 vCPUs (Intel Xeon).", "r²SCAN single point with electric field gradients on a coarser k-mesh as a check (20 atoms, 288 k-points): 68 s on 4 vCPUs (Intel Xeon).", "r²SCAN single point (20 atoms, 288 k-points): 17 s on 16 vCPUs (AMD EPYC).", "Together these used 26 vCPU-minutes."]}}